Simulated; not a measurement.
{"formula": "Ba5P2OS", "space_group": "Cmc2_1", "property": "effective masses", "method": {"name": "r²SCAN+rVV10 without spin–orbit coupling or phonons, as the bare bands' conductivity masses, averaged over each edge's carriers at 300 K", "program": "The DFT code and BoltzTraP2 26.3.1", "known_error": "In our tests against HSE06 with spin–orbit coupling, r²SCAN's mean masses were 8% off for the electrons of 12 semiconductors and 13% off for the holes of nine, which were mostly too light."}, "notes": ["A carrier's mass is the harmonic mean over directions.", "The distance to the next band is the least at one k-point, among the states within 0.1 eV of the edge.", "Coordinates of k are in the reciprocal axes of the conventional cell."], "caution": "The crystal's structure or ground state is in some doubt; see the notes after the results.", "structure": {"cell": {"a": 4.618, "b": 18.741, "c": 12.985}, "sites": [["Ba", "4a", 0, 0.0063, 0], ["Ba", "4a", 0, 0.1347, 0.2245], ["Ba", "4a", 0, 0.1723, 0.5819], ["Ba", "4a", 0, 0.2116, 0.9023], ["Ba", "4a", 0, 0.4626, 0.2554], ["P", "4a", 0, 0.3711, 0.5361], ["P", "4a", 0, 0.3881, 0.9124], ["O", "4a", 0, 0.041, 0.6771], ["S", "4a", 0, 0.2964, 0.2358]], "relaxed_in": "r²SCAN+rVV10", "starting_structure": "a calculated one from the Alexandria database"}, "values": {"electron_mass_mₑ": 0.4, "electron_masses_by_direction_mₑ": {"along a": 0.26, "along c": 0.31, "along b": 2.4}, "electron_density_of_states_mass_mₑ": 0.51, "effective_density_of_conduction_states_at_300_K_per_cm3": 9.2e+18, "conduction_bottom_at": "zone-boundary point k = (0, 1, 0)", "distance_to_the_next_conduction_band_eV": 0.51, "hole_mass_mₑ": 0.48, "hole_masses_by_direction_mₑ": {"along a": 0.22, "along c": 0.93, "along b": 1.4}, "hole_density_of_states_mass_mₑ": 0.61, "effective_density_of_valence_states_at_300_K_per_cm3": 1.2e+19, "valence_top_at": "zone-boundary point k = (0, 1, 0)", "distance_to_the_next_valence_band_eV": 0.16}, "ground_state": {"method": "r²SCAN+rVV10", "program": "dft", "energy_above_hull_meV_per_atom": 49, "magnetic_order": "none"}, "notes_on_the_results": {"notes": ["The remaining notes are on the crystal's structure and ground state.", "At its size, the gap in r²SCAN+rVV10 is typically 20 to 40% too narrow, by our tests, and can be under half the real one."]}, "run_times": {"this_property": ["r²SCAN+rVV10 single point with band energies, 6 runs (18 atoms, 80 k-points): from 27 s (bands at 28 k-points) to 64 s (bands at 320 k-points) on 16 vCPUs (AMD EPYC), summing to 4.4 min.", "BoltzTraP2, band interpolation and Boltzmann transport (18 atoms, 5 bands, 332 irreducible k-points): 9 s on 4 vCPUs (AMD EPYC).", "Together these used 71 vCPU-minutes."]}}